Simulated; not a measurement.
{"formula": "LaCuGa2Al", "space_group": "I-4m2", "property": "Bader charges", "method": {"name": "r²SCAN, with Bader's analysis of the density", "program": "our DFT code", "known_error": "In our tests on over 100 crystals, our DFT code's and VASP's mean charges of an element differed by 0.01 e in the median, and by about 0.3 e at most, in perchlorates, where our DFT code's match a calculation with all the electrons."}, "notes": ["A Bader charge is not an oxidation state: in a salt it's usually smaller, and in an alloy it also counts how the atoms share the space.", "Our own script averages the atoms' charges, and gives any maximum of the density on a bond between two like atoms of a non-metal or metalloid to those atoms.", "Electrons between the atoms, as in an electride, count as an atom's unless the density has a maximum there."], "values": {"mean_charges_e": {"La": 1.44, "Cu": -0.44, "Ga": -1.13, "Al": 1.26}, "mean_basin_volumes_Å3": {"La": 22.5, "Cu": 17.0, "Ga": 22.6, "Al": 11.0}}, "structure": {"cell": {"a": 4.213, "c": 10.788}, "sites": [["La", "2a", 0, 0, 0], ["Cu", "2c", 0, 0.5, 0.25], ["Ga", "4e", 0, 0, 0.3822], ["Al", "2d", 0, 0.5, 0.75]], "relaxed_in": "r²SCAN", "starting_structure": "a calculated one from the Alexandria database"}, "ground_state": {"method": "r²SCAN", "program": "our DFT code", "energy_above_hull_meV_per_atom": 20, "magnetic_order": "none"}, "run_times": {"this_property": ["Our DFT code, r²SCAN single point with Bader charges (5 atoms, 864 k-points): 20 s on 4 vCPUs (AMD EPYC)."]}}